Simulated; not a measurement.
{"material": "amorphous BTaO₄ on monolayer WS₂", "family": "amorphous insulators on monolayer channels", "design": {"channel": "WS2", "host": "Ta", "guest": "B", "share": 0.5, "nitrogen": 0}, "what": "one periodic stack of amorphous BTaO₄ and monolayer WS₂, with two interfaces", "formula": "Ta20W12B20H8O84S24", "method": "A stack is periodic, with one perfect trigonal prismatic sheet of 12 formula units between the two faces of a film of the insulator. The film was melted and quenched alone by the learned potential PET-MAD, with every mass set to 25 u, and four hydrogens on each face, which extra anions balance (two H₂O in an oxide). Restraints kept it within 21 Å, the anions apart, and each hydrogen on an anion near its face. That potential, with D3's dispersion, laid the sheet on the film and set the stack's height. Then r²SCAN+rVV10 relaxed its atoms for up to about eight steps at Γ, and r²SCAN at one other k-point lined up the sheet and the film's middle by the potentials at their atoms. The insulator's edges are medians over 6 cells of the glass alone, which PET-MAD quenched and r²SCAN relaxed. They are from PBE0 with 1/ε∞ of exact exchange, in one snapshot of PET-MAD's zero-point and 300 K vibrations. The sheet is cut from the 2H crystal, as r²SCAN+rVV10 relaxes that. Its edges are the free sheet's in HSE06, each moved as spin–orbit coupling moves r²SCAN's. The code is our DFT code, but for the crystal, the spin–orbit shifts and the glass's ε∞, which are VASP's.", "check_against_measurements": {"summary": "This method failed its check, against 20 barriers for holes by photoemission on MoS₂ and WS₂ of one or more layers. A change of insulator was 1.31 eV off (root mean square), where 0.5 was allowed and predicting no change gives 1.28. The values were 1.0 eV off, and the worst, one each of TiO₂ and ZnO, 2.5 eV. Three changes of channel on silica were 0.95 eV off, against 0.57. Six conduction edges by internal photoemission were from 0.4 eV too low to 1.4 eV too high. These figures are from before hydrogen was tethered to the anions in the melt. The channel's gap, which the barrier for electrons subtracts, is unchecked, as are the density, the permittivity and the bonds.", "properties": {}}, "caveats": ["The barriers rest on the dipoles of the film's faces, which the potential and the assumed amount of hydrogen set, and the standard errors leave that out. The potential feels no long-range field, and nothing keeps a film unpolarised. So a stack's barriers are for the film's middle, between faces whose own can differ by 2 eV. An insulator that is grown on a sheet may meet it quite differently, and its screening of the sheet's gap isn't included.", "A stack has a gap if r²SCAN gives it over 0.3 eV at its one k-point. The others are averaged in, and the mean is unsound if they are the majority.", "By our own rule, a cell is partly crystallised if its cations' strongest Bragg peak is over half a perfect crystal's. Glassy ones have 0.15 to 0.4 of it, and some lie between.", "The hybrid's gaps of these glasses can miss those of real films by about 2 eV either way. Silica's is 9.9 eV against a measured 8.9 (Afanas'ev and Stesmans, 2000).", "The quick quench leaves defects in some films, such as molecules of water, or silicon with under four anions."], "this_stack": {"electron_barrier_ev": 0.78, "hole_barrier_ev": 3.654, "r2scan_gap_at_one_k_point_ev": 2.048}, "mean_of_all_stacks": {"electron_barrier_ev": 1.041, "hole_barrier_ev": 3.39, "percent_with_a_gap": 100.0}, "partly_crystallised": false, "strongest_bragg_peak_of_the_cations": 0.287, "closest_pair_across_without_hydrogen": {"atoms": "S–O", "angstrom": 3.05}, "hydrogens_on_no_anion": 0, "oxygens_with_two_or_more_hydrogens": 0, "quench_ps": 15.3, "structure_from_learned_potential": {"lattice_angstrom": [[10.97, 0.0, 0.0], [-5.485, 9.5, 0.0], [0.0, 0.0, 28.042]], "sites_fractional": [["W", 0.1784, 0.6738, 0.0544], ["S", 0.8463, 0.3418, 0.9995], ["S", 0.8454, 0.3411, 0.1103], ["W", 0.3441, 0.0068, 0.0547], ["S", 0.0111, 0.6736, 0.9987], ["S", 0.0123, 0.6742, 0.1098], ["W", 0.1775, 0.174, 0.0546], ["S", 0.8442, 0.8398, 0.9986], ["S", 0.8444, 0.8407, 0.1101], ["W", 0.3446, 0.5072, 0.055], ["S", 0.0115, 0.174, 0.9989], ["S", 0.0106, 0.1729, 0.1104], ["W", 0.5108, 0.8401, 0.0543], ["S", 0.1783, 0.5066, 0.999], ["S", 0.1782, 0.5079, 0.1107], ["W", 0.5109, 0.3402, 0.0551], ["S", 0.178, 0.0076, 0.9989], ["S", 0.177, 0.0071, 0.1099], ["W", 0.6778, 0.6736, 0.0546], ["S", 0.3447, 0.3406, 0.9993], ["S", 0.344, 0.3398, 0.1106], ["W", 0.8442, 0.007, 0.0543], ["S", 0.5112, 0.6731, 0.9989], ["S", 0.5119, 0.6749, 0.1104], ["W", 0.6788, 0.1745, 0.0547], ["S", 0.3447, 0.8411, 0.9987], ["S", 0.345, 0.8409, 0.1101], ["W", 0.8453, 0.5072, 0.0548], ["S", 0.5113, 0.174, 0.9994], ["S", 0.5113, 0.1733, 0.1104], ["W", 0.0109, 0.8402, 0.0544], ["S", 0.6774, 0.5058, 0.9994], ["S", 0.6786, 0.5076, 0.1105], ["W", 0.0118, 0.3406, 0.0549], ["S", 0.6777, 0.0076, 0.9987], ["S", 0.6772, 0.0072, 0.1099], ["O", 0.5095, 0.1238, 0.8311], ["O", 0.4091, 0.3893, 0.4846], ["O", 0.4621, 0.6199, 0.7556], ["O", 0.6153, 0.8034, 0.5662], ["O", 0.077, 0.2765, 0.4122], ["O", 0.0015, 0.1111, 0.2444], ["Ta", 0.9428, 0.2185, 0.3639], ["Ta", 0.2741, 0.6399, 0.5887], ["B", 0.1444, 0.1803, 0.2489], ["Ta", 0.7209, 0.23, 0.8376], ["Ta", 0.3443, 0.0421, 0.2616], ["O", 0.4891, 0.8217, 0.6936], ["O", 0.6421, 0.3523, 0.6], ["B", 0.605, 0.7604, 0.3491], ["O", 0.6134, 0.0217, 0.5749], ["O", 0.1174, 0.6406, 0.6351], ["Ta", 0.4245, 0.2368, 0.3802], ["O", 0.2143, 0.1117, 0.2605], ["O", 0.7149, 0.5967, 0.8884], ["O", 0.0296, 0.8425, 0.6107], ["O", 0.8598, 0.5368, 0.5724], ["Ta", 0.1499, 0.446, 0.2641], ["O", 0.2531, 0.9319, 0.208], ["B", 0.1375, 0.3589, 0.5422], ["Ta", 0.0882, 0.4459, 0.7917], ["Ta", 0.9786, 0.93, 0.6653], ["O", 0.3928, 0.6306, 0.5395], ["Ta", 0.823, 0.9987, 0.2774], ["B", 0.6298, 0.49, 0.8584], ["O", 0.3637, 0.5075, 0.4014], ["O", 0.7167, 0.9807, 0.5082], ["O", 0.2154, 0.3732, 0.8109], ["O", 0.719, 0.0044, 0.2232], ["Ta", 0.1181, 0.7054, 0.6956], ["O", 0.8028, 0.087, 0.4122], ["O", 0.8296, 0.8277, 0.2561], ["B", 0.8772, 0.7706, 0.472], ["O", 0.1644, 0.3974, 0.4948], ["O", 0.5806, 0.3849, 0.4166], ["B", 0.9078, 0.8013, 0.2291], ["O", 0.7387, 0.7822, 0.7696], ["O", 0.8715, 0.8859, 0.457], ["O", 0.27, 0.2016, 0.4164], ["O", 0.261, 0.1597, 0.5971], ["O", 0.5228, 0.0378, 0.7247], ["O", 0.6789, 0.9649, 0.7551], ["O", 0.6692, 0.4142, 0.519], ["O", 0.5081, 0.6271, 0.3335], ["B", 0.4929, 0.0062, 0.4307], ["O", 0.4995, 0.472, 0.8439], ["O", 0.9963, 0.7742, 0.6988], ["O", 0.5096, 0.1823, 0.234], ["O", 0.6008, 0.6565, 0.5011], ["O", 0.5229, 0.9131, 0.4411], ["O", 0.2524, 0.6107, 0.8204], ["B", 0.4147, 0.2925, 0.7268], ["O", 0.7921, 0.8708, 0.6751], ["O", 0.2449, 0.1434, 0.8073], ["B", 0.6498, 0.9362, 0.5511], ["O", 0.0708, 0.0468, 0.7161], ["O", 0.3558, 0.5791, 0.6357], ["O", 0.7217, 0.2398, 0.9065], ["B", 0.535, 0.6922, 0.5354], ["O", 0.4537, 0.7843, 0.2224], ["O", 0.721, 0.1977, 0.7689], ["O", 0.8243, 0.3096, 0.3615], ["B", 0.456, 0.5396, 0.643], ["O", 0.9571, 0.059, 0.8002], ["O", 0.0804, 0.5709, 0.7429], ["Ta", 0.4488, 0.2494, 0.6212], ["O", 0.2643, 0.6431, 0.271], ["O", 0.4934, 0.3202, 0.7663], ["Ta", 0.7717, 0.9257, 0.8182], ["O", 0.829, 0.8696, 0.8727], ["Ta", 0.6237, 0.7719, 0.7168], ["O", 0.7354, 0.0673, 0.8458], ["B", 0.3685, 0.7772, 0.2583], ["O", 0.946, 0.0664, 0.3353], ["O", 0.4644, 0.1004, 0.4201], ["O", 0.219, 0.3259, 0.2426], ["O", 0.5667, 0.6184, 0.673], ["O", 0.9645, 0.7834, 0.5096], ["O", 0.6864, 0.299, 0.2925], ["O", 0.4476, 0.4275, 0.6193], ["O", 0.1692, 0.7099, 0.5444], ["O", 0.4528, 0.0778, 0.6107], ["O", 0.3789, 0.8929, 0.2818], ["O", 0.7414, 0.2732, 0.2107], ["B", 0.4841, 0.9781, 0.596], ["O", 0.8045, 0.1654, 0.3001], ["Ta", 0.1292, 0.1921, 0.7667], ["Ta", 0.0145, 0.7174, 0.5634], ["O", 0.2959, 0.8593, 0.7053], ["O", 0.7931, 0.6417, 0.4524], ["Ta", 0.6096, 0.4929, 0.4727], ["O", 0.04, 0.3, 0.7466], ["O", 0.9276, 0.3795, 0.8289], ["O", 0.3907, 0.2332, 0.8969], ["O", 0.0267, 0.079, 0.6205], ["O", 0.0833, 0.3724, 0.3244], ["O", 0.3828, 0.1131, 0.3293], ["O", 0.39, 0.8386, 0.6006], ["O", 0.0056, 0.416, 0.2286], ["O", 0.557, 0.759, 0.8396], ["Ta", 0.4167, 0.5904, 0.8181], ["B", 0.7237, 0.4325, 0.5649], ["B", 0.4392, 0.9067, 0.7072], ["O", 0.13, 0.4478, 0.5735], ["O", 0.6573, 0.3873, 0.8444], ["Ta", 0.2546, 0.3601, 0.4449], ["Ta", 0.7232, 0.9237, 0.4446], ["O", 0.4212, 0.3845, 0.3441], ["O", 0.9825, 0.7727, 0.2042], ["B", 0.6506, 0.2556, 0.2456], ["B", 0.4321, 0.508, 0.3592], ["B", 0.7688, 0.2619, 0.3178], ["O", 0.4547, 0.2481, 0.6864], ["Ta", 0.4312, 0.2387, 0.8298], ["O", 0.6378, 0.7807, 0.3967], ["O", 0.2938, 0.2979, 0.7256], ["B", 0.1375, 0.1603, 0.5912], ["O", 0.6679, 0.8662, 0.3168], ["B", 0.6444, 0.0696, 0.7488], ["O", 0.1233, 0.2316, 0.5537], ["H", 0.5421, 0.873, 0.2193], ["H", 0.1512, 0.8674, 0.2021], ["H", 0.7303, 0.0925, 0.2108], ["H", 0.8444, 0.3325, 0.2182], ["H", 0.4406, 0.2145, 0.9214], ["H", 0.7738, 0.7767, 0.8868], ["H", 0.7964, 0.5904, 0.8973], ["H", 0.7326, 0.1719, 0.9249]]}, "structure_after_r2scan": {"lattice_angstrom": [[10.97, 0.0, 0.0], [-5.485, 9.5, 0.0], [0.0, 0.0, 28.042]], "sites_fractional": [["W", 0.2204, 0.7455, 0.0618], ["S", 0.887, 0.4127, 0.0058], ["S", 0.8858, 0.412, 0.1181], ["W", 0.3861, 0.0784, 0.0617], ["S", 0.0533, 0.7454, 0.0058], ["S", 0.0535, 0.7444, 0.1171], ["W", 0.22, 0.2457, 0.0619], ["S", 0.8865, 0.9119, 0.0062], ["S", 0.887, 0.9119, 0.1184], ["W", 0.3866, 0.5785, 0.0622], ["S", 0.053, 0.2454, 0.006], ["S", 0.0535, 0.2457, 0.1181], ["W", 0.5524, 0.9115, 0.0621], ["S", 0.2199, 0.5782, 0.0061], ["S", 0.2194, 0.5785, 0.1182], ["W", 0.5525, 0.412, 0.0618], ["S", 0.2193, 0.0786, 0.0059], ["S", 0.2203, 0.0795, 0.1179], ["W", 0.7199, 0.7456, 0.0623], ["S", 0.3863, 0.4125, 0.0058], ["S", 0.3865, 0.4117, 0.1181], ["W", 0.8875, 0.0787, 0.0622], ["S", 0.5531, 0.7451, 0.0062], ["S", 0.553, 0.7454, 0.1183], ["W", 0.7201, 0.2463, 0.0617], ["S", 0.3867, 0.9119, 0.0058], ["S", 0.3863, 0.9126, 0.118], ["W", 0.8863, 0.5784, 0.0619], ["S", 0.5529, 0.2454, 0.0058], ["S", 0.5525, 0.2451, 0.1175], ["W", 0.0533, 0.9121, 0.062], ["S", 0.7197, 0.5792, 0.0062], ["S", 0.7192, 0.5778, 0.1179], ["W", 0.0527, 0.412, 0.0621], ["S", 0.7203, 0.0778, 0.0067], ["S", 0.7204, 0.08, 0.1174], ["O", 0.5306, 0.0995, 0.8299], ["O", 0.3995, 0.4069, 0.4744], ["O", 0.4752, 0.5991, 0.755], ["O", 0.6054, 0.7799, 0.5593], ["O", 0.047, 0.2384, 0.4077], ["O", 0.9434, 0.1019, 0.2373], ["Ta", 0.9021, 0.194, 0.3629], ["Ta", 0.2746, 0.6179, 0.588], ["B", 0.0867, 0.1741, 0.2435], ["Ta", 0.7421, 0.2048, 0.8388], ["Ta", 0.2708, 0.0162, 0.2617], ["O", 0.5052, 0.8042, 0.6914], ["O", 0.6446, 0.3163, 0.5837], ["B", 0.571, 0.734, 0.3438], ["O", 0.6183, 0.0012, 0.5769], ["O", 0.1472, 0.608, 0.6435], ["Ta", 0.4089, 0.2196, 0.3698], ["O", 0.1604, 0.1083, 0.2538], ["O", 0.7349, 0.5671, 0.889], ["O", 0.0144, 0.8116, 0.6044], ["O", 0.8362, 0.5322, 0.5569], ["Ta", 0.0914, 0.4384, 0.2667], ["O", 0.1694, 0.8875, 0.2137], ["B", 0.1385, 0.3325, 0.54], ["Ta", 0.1092, 0.4238, 0.7935], ["Ta", 0.9891, 0.908, 0.6638], ["O", 0.3795, 0.6209, 0.5303], ["Ta", 0.7723, 0.9842, 0.2729], ["B", 0.6518, 0.4653, 0.857], ["O", 0.3137, 0.4783, 0.3907], ["O", 0.6885, 0.9596, 0.5021], ["O", 0.2388, 0.3495, 0.8098], ["O", 0.6575, 0.9958, 0.2241], ["Ta", 0.1375, 0.6852, 0.6998], ["O", 0.7652, 0.0483, 0.4073], ["O", 0.778, 0.8161, 0.2494], ["B", 0.8797, 0.7717, 0.4647], ["O", 0.1378, 0.3568, 0.4916], ["O", 0.5655, 0.3839, 0.4064], ["B", 0.8405, 0.7575, 0.2297], ["O", 0.7551, 0.7589, 0.7677], ["O", 0.8602, 0.8796, 0.4506], ["O", 0.2738, 0.1931, 0.4148], ["O", 0.2781, 0.1472, 0.5989], ["O", 0.5454, 0.0223, 0.7236], ["O", 0.6894, 0.9377, 0.7564], ["O", 0.6331, 0.4077, 0.5093], ["O", 0.4705, 0.6043, 0.3266], ["B", 0.4814, 0.9865, 0.4174], ["O", 0.5241, 0.451, 0.8417], ["O", 0.017, 0.757, 0.6937], ["O", 0.4427, 0.1598, 0.2388], ["O", 0.5856, 0.6746, 0.4831], ["O", 0.4917, 0.8839, 0.432], ["O", 0.2726, 0.5842, 0.8242], ["B", 0.4416, 0.2788, 0.7247], ["O", 0.8041, 0.8521, 0.6743], ["O", 0.2646, 0.1199, 0.8054], ["B", 0.641, 0.9158, 0.5473], ["O", 0.0852, 0.0263, 0.7138], ["O", 0.3828, 0.5664, 0.6261], ["O", 0.7391, 0.2229, 0.9065], ["B", 0.5195, 0.6853, 0.5243], ["O", 0.401, 0.7657, 0.2254], ["O", 0.7447, 0.1749, 0.7695], ["O", 0.7738, 0.2777, 0.3677], ["B", 0.4821, 0.528, 0.6365], ["O", 0.9751, 0.0377, 0.7973], ["O", 0.0966, 0.5552, 0.7488], ["Ta", 0.4693, 0.2364, 0.6185], ["O", 0.2072, 0.6344, 0.2733], ["O", 0.5135, 0.2981, 0.7653], ["Ta", 0.7921, 0.9031, 0.8171], ["O", 0.8509, 0.8412, 0.8694], ["Ta", 0.6355, 0.7493, 0.7165], ["O", 0.7537, 0.0408, 0.8469], ["B", 0.3155, 0.7655, 0.2601], ["O", 0.9091, 0.0544, 0.3273], ["O", 0.4705, 0.0899, 0.4031], ["O", 0.1565, 0.3203, 0.2404], ["O", 0.5806, 0.5989, 0.671], ["O", 0.9851, 0.795, 0.4969], ["O", 0.5991, 0.2454, 0.3067], ["O", 0.4813, 0.4204, 0.6119], ["O", 0.149, 0.6766, 0.548], ["O", 0.4629, 0.0571, 0.6163], ["O", 0.3304, 0.8842, 0.2824], ["O", 0.68, 0.2679, 0.2237], ["B", 0.4887, 0.9577, 0.5976], ["O", 0.7512, 0.1438, 0.3034], ["Ta", 0.1514, 0.1716, 0.7653], ["Ta", 0.0014, 0.7055, 0.5523], ["O", 0.3146, 0.8409, 0.7088], ["O", 0.7903, 0.6385, 0.4492], ["Ta", 0.5952, 0.4961, 0.4596], ["O", 0.0667, 0.2851, 0.7461], ["O", 0.9487, 0.3509, 0.831], ["O", 0.4152, 0.2142, 0.895], ["O", 0.0409, 0.0596, 0.6192], ["O", 0.0353, 0.3623, 0.3273], ["O", 0.2927, 0.0733, 0.3289], ["O", 0.3878, 0.819, 0.5976], ["O", 0.9368, 0.4082, 0.2382], ["O", 0.5788, 0.7359, 0.8387], ["Ta", 0.4377, 0.5674, 0.8185], ["B", 0.7045, 0.417, 0.5507], ["B", 0.4582, 0.8899, 0.7073], ["O", 0.1383, 0.4247, 0.5717], ["O", 0.6781, 0.3632, 0.8415], ["Ta", 0.2284, 0.3347, 0.4378], ["Ta", 0.6904, 0.8842, 0.4405], ["O", 0.3901, 0.3616, 0.3365], ["O", 0.9028, 0.7008, 0.2122], ["B", 0.5781, 0.2282, 0.256], ["B", 0.3924, 0.4825, 0.3512], ["B", 0.7058, 0.2258, 0.3262], ["O", 0.5003, 0.2616, 0.683], ["Ta", 0.452, 0.214, 0.8285], ["O", 0.6145, 0.7423, 0.3904], ["O", 0.3137, 0.2703, 0.7226], ["B", 0.1529, 0.1436, 0.591], ["O", 0.6261, 0.8476, 0.3147], ["B", 0.6635, 0.0485, 0.7492], ["O", 0.1411, 0.2136, 0.5526], ["H", 0.487, 0.8557, 0.2205], ["H", 0.0703, 0.8118, 0.2084], ["H", 0.6675, 0.0839, 0.2124], ["H", 0.7845, 0.3285, 0.2313], ["H", 0.4704, 0.2209, 0.9226], ["H", 0.8011, 0.7486, 0.8843], ["H", 0.8103, 0.554, 0.9006], ["H", 0.7418, 0.1641, 0.9315]]}, "definitions": "The barrier for holes is the channel's valence edge less the insulator's, and that for electrons is the insulator's conduction edge less the channel's. By our own rule, the glass's valence edge passes over one filled level for every 20 anions, which in oxides usually puts it 0.2 to 0.7 eV under the highest, and with nitrogen can put it further. Its conduction edge passes over up to as many empty levels that are spread over fewer than ten atoms.", "run_times": ["r²SCAN and HSE06 on the channel in our DFT code, 2 runs (3 to 12 atoms): 22 to 28 s each on 16 vCPUs (AMD EPYC, Intel Xeon).", "melt, quench and vibrations of the glass with PET-MAD, 6 runs (108 atoms): 2,777 to 2,928 s each on 4 vCPUs (AMD EPYC).", "r²SCAN relaxation of the glass in our DFT code, 6 runs (108 atoms): 196 to 463 s each on 16 vCPUs (AMD EPYC).", "levels of the glass in our DFT code, once with HSE06 and twice with dielectric-dependent PBE0, 6 runs (108 atoms): 207 to 938 s each on 16 vCPUs (AMD EPYC).", "melt and quench of the film with PET-MAD, 16 runs (132 atoms): 1,993 to 2,353 s each on 4 vCPUs (AMD EPYC).", "relaxation of the sheet on the film with PET-MAD and D3, 16 runs (168 atoms): 502 to 789 s each on 4 vCPUs (AMD EPYC).", "r²SCAN+rVV10 relaxation of the stack in our DFT code, 16 runs (168 atoms): 70 to 147 s each on 16 vCPUs (AMD EPYC, Intel Xeon)."]}